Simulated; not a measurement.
{"formula": "Ba2MgSnS5", "space_group": "Cmc2_1", "property": "Bader charges", "method": {"name": "r²SCAN+rVV10, with Bader's analysis of the density", "program": "our DFT code", "known_error": "In our tests on over 100 crystals, our DFT code's and VASP's mean charges of an element differed by 0.01 e in the median, and by about 0.3 e at most, in perchlorates, where our DFT code's match a calculation with all the electrons."}, "notes": ["Sites are numbered by element in the order of the structure's list, and are given only where an element's atoms differ by 0.05 e or more.", "A Bader charge is not an oxidation state: in a salt it's usually smaller, and in an alloy it also counts how the atoms share the space.", "Our own script averages the atoms' charges, and gives any maximum of the density on a bond between two like atoms of a non-metal or metalloid to those atoms.", "The values leave out spin–orbit coupling."], "caution": "The crystal's structure or ground state is in some doubt; see the notes after the results.", "values": {"mean_charges_e": {"Ba": 1.48, "Mg": 1.69, "Sn": 1.57, "S": -1.24}, "charges_of_unlike_sites_e": {"S1": -0.91, "S2": -1.53, "S3": -1.22, "S4": -1.47, "S5": -1.08}, "mean_basin_volumes_Å3": {"Ba": 25.7, "Mg": 6.3, "Sn": 17.9, "S": 31.5}}, "structure": {"cell": {"a": 3.997, "b": 18.593, "c": 12.55}, "sites": [["Ba", "4a", 0, 0.1267, 0], ["Ba", "4a", 0, 0.133, 0.3701], ["Mg", "4a", 0, 0.2245, 0.65], ["Sn", "4a", 0, 0.4377, 0.2373], ["S", "4a", 0, 0.0397, 0.6259], ["S", "4a", 0, 0.2941, 0.0266], ["S", "4a", 0, 0.3156, 0.2979], ["S", "4a", 0, 0.3535, 0.6817], ["S", "4a", 0, 0.4984, 0.4029]], "relaxed_in": "r²SCAN+rVV10", "starting_structure": "a calculated one from the Alexandria database"}, "ground_state": {"method": "r²SCAN+rVV10", "program": "our DFT code", "energy_above_hull_meV_per_atom": 72, "magnetic_order": "none"}, "notes_on_the_results": {"notes": ["The remaining notes are on the crystal's structure and ground state.", "At its size, the gap in r²SCAN+rVV10 is typically 20 to 40% too narrow, by our tests, and can be under half the real one."]}, "run_times": {"this_property": ["Our DFT code, r²SCAN+rVV10 single point with Bader charges (18 atoms, 80 k-points): 19 s on 16 vCPUs (AMD EPYC)."]}}